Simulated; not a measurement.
{"formula": "InTiSbO6", "space_group": "P-31c", "property": "relaxed structure and formation energy", "method": {"name": "r²SCAN", "program": "dft", "known_error": "On oxides and halides in our tests, it missed measured formation enthalpies by 0.07 eV per atom and volumes by 1% on average. Its competing phases and elements may have used one too. Put on one zero, their energies agreed within 0.13 meV per atom in nine of ten, but about one magnetic run in fifty ended in another state."}, "notes": ["A learned potential took the relaxation's first steps, and DFT finished it. No distortion of lower symmetry was looked for, except any that an order of spins or orbitals brings, so the crystal may be unstable against one.", "The values with spin–orbit coupling rest on a further run, with no atom moved. All the others leave it out.", "The hull is built from a list of measured and predicted phases of these elements, in the same method. Most of those were relaxed by a learned potential and then loosely by DFT, which in a few left the potential's cell as it was.", "In our tests the cohesive energies of 22 transition metals missed by 0.4 eV per atom on average, and a compound carries its elements' errors in proportion.", "Our list of phases has no other structure of this formula, so none was compared.", "In a wide-gap oxide of Ti, V, Nb, Ta, Mo or W, the gap in r²SCAN is typically 0 to 15% below the measured edge of absorption, by our tests."], "values": {"formation_energy_eV_per_atom": -2.21, "energy_above_hull_meV_per_atom": 48, "cohesive_energy_eV_per_atom": 5.17, "band_gap_eV": 3.19, "gap_is_direct": false, "least_direct_gap_eV": 3.26, "density_g_per_cm3": 6.01, "volume_Å3_per_atom": 11.68, "magnetic_order": "none", "formation_energy_with_spin_orbit_eV_per_atom": -2.204, "band_gap_with_spin_orbit_eV": 3.2, "least_direct_gap_with_spin_orbit_eV": 3.26, "dimensions_of_bonding": 3, "is_polar": false, "nearest_neighbours_Å": {"Ti–O": 1.96, "Sb–O": 1.98, "In–O": 2.2}, "neighbours": {"In": "6 O at 2.20 Å [InO₆ octahedron]", "Ti": "6 O at 1.96 Å [TiO₆ octahedron, angles 83 to 94°]", "Sb": "6 O at 1.98 Å [SbO₆ octahedron, angles 82 to 94°]", "O": "1 Ti at 1.96 Å, 1 Sb at 1.98 Å and 1 In at 2.20 Å"}, "shortest_distances_of_other_pairs_Å": {"Ti–Sb": 2.97, "In–Ti": 3.75, "In–Sb": 3.75}, "lowest_mixture_of_other_formulas": [{"formula": "InSbO4", "space_group": "P2_1/c", "share_of_atoms": 0.667, "formation_energy_eV_per_atom": -1.723, "structure_is_from": "Alexandria"}, {"formula": "TiO2", "space_group": "I4_1/amd", "share_of_atoms": 0.333, "formation_energy_eV_per_atom": -3.326, "structure_is_from": "the Materials Project"}], "energy_above_that_mixture_meV_per_atom": 48}, "structure": {"cell": {"a": 5.147, "c": 9.165}, "sites": [["In", "2b", 0, 0, 0], ["Ti", "2c", "1/3", "2/3", 0.25], ["Sb", "2d", "2/3", "1/3", 0.25], ["O", "12i", 0.0027, 0.3555, 0.1345]], "relaxed_in": "r²SCAN", "before_relaxation": {"source": "a calculated one from the Alexandria database", "space_group": "P-31c", "cell": {"a": 5.209, "c": 9.29}, "sites": [["In", "2b", 0, 0, 0], ["Ti", "2c", "1/3", "2/3", 0.25], ["Sb", "2d", "2/3", "1/3", 0.25], ["O", "12i", 0.0039, 0.3569, 0.1348]]}}, "notes_on_the_results": {"notes": ["Through its 6 O, In shares corners with 6 Ti and 6 Sb. Through its 6 O, Ti shares edges with 3 Sb, and corners with 6 In. Through its 6 O, Sb shares edges with 3 Ti, and corners with 6 In.", "The formation energy is relative to tetragonal In, ω-Ti (lower in r²SCAN than its usual form), rhombohedral Sb and O₂ molecules.", "The TiO₂ in the mixture lies 14 meV per atom below its usual form, which is in space group P4_2/mnm (COD 9001681).", "No moments survive from a start with parallel spins.", "The band gap is indirect, from a point near k = (0.25, 0, 0) to Γ. The least direct gap lies at Γ. Here k is in the reciprocal axes of the conventional cell."]}, "run_times": {"relaxation_and_ground_state": ["The learned potential PET-MAD, first guess at the structure, which DFT may not use (18 atoms): 16 s on 4 vCPUs (AMD EPYC).", "r²SCAN single point, 3 runs (18 atoms): from 8 s (48 k-points) to 14 s (196 k-points) on 4 vCPUs (AMD EPYC), summing to 36 s.", "r²SCAN relaxation (18 atoms, 48 k-points, 5 steps): 13 s on 4 vCPUs (AMD EPYC).", "r²SCAN single point with band energies, 2 runs (18 atoms, 48 k-points): 17 s (bands at 27 k-points) and 22 s (bands at 52 k-points) on 4 vCPUs (AMD EPYC).", "r²SCAN+SOC single point with band energies (18 atoms, 48 k-points, bands at 10 k-points): 12 s on 16 vCPUs (AMD EPYC).", "Together these used 10 vCPU-minutes."]}}